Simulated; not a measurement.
{"formula": "CdAl4As4S", "space_group": "R3m", "property": "surface energy and band edges", "of": {"face": "(0 1 -1 20)", "terminations": ["CdAl4As4, with S at 0.24 Å beneath it as cut", "S, with CdAl4As4 at 0.24 Å beneath it as cut"]}, "method": {"name": "r²SCAN on a slab", "program": "dft"}, "notes": ["The cut breaks 6.1 Al–As (2.46 to 2.47 Å), 0.9 Al–S (2.27 Å), 0.9 Cd–As (2.58 Å) and 0.9 Cd–S (2.57 Å) bonds per nm², for the two new faces together.", "The slab's two sides differ, so its energy and stress are their means, and any pair of numbers is in the order of the terminations.", "The slab is bare and stoichiometric. A learned potential (PET-OMat) chose its cut.", "The remaining notes are on the crystal's structure and ground state.", "The gap in r²SCAN is typically 20 to 30% too narrow, by our tests."], "caution": "Some of these results are doubtful; see the notes after them.", "structure": {"cell": {"a": 4.029, "c": 49.662}, "sites": [["Cd", "3a", 0, 0, 0], ["Al", "3a", 0, 0, 0.1995], ["Al", "3a", 0, 0, 0.4012], ["Al", "3a", 0, 0, 0.5988], ["Al", "3a", 0, 0, 0.8002], ["As", "3a", 0, 0, 0.1498], ["As", "3a", 0, 0, 0.549], ["As", "3a", 0, 0, 0.7505], ["As", "3a", 0, 0, 0.948], ["S", "3a", 0, 0, 0.3555]], "relaxed_in": "r²SCAN", "starting_structure": "a calculated one, made by putting other elements into a structure from the Materials Project or the Crystallography Open Database and relaxing it with the learned potential PET-OMat", "slab": {"atoms": 90, "thickness_A": 18.2, "surface_cell": {"a": 4.03, "b": 28.55, "gamma": 90.0}}}, "values": {"mean_surface_energy_J_per_m2": null, "ionisation_energy_eV": null, "electron_affinity_eV": null}, "ground_state": {"method": "r²SCAN", "program": "dft", "energy_above_hull_meV_per_atom": 0, "magnetic_order": "none"}, "notes_on_the_results": {"notes": ["As cut, the slab has an electric field inside, from a polar cut or from charge that passes between its sides, and it wasn't relaxed. Another termination of this face needn't have one. Such a field tilts a slab's levels, and makes its energy depend on its thickness. So its figures are unreliable, and none is given as a value."], "on_the_method": {"known_error": "None applies, since it gives no value."}}, "run_times": {"this_property": ["The learned potential PET-OMat, first guess at the structure, which DFT may not use (10 atoms): 8 s on 4 vCPUs (Intel Xeon).", "The learned potential PET-OMat, screening and relaxations of candidate slabs, 5 runs (at most 128 atoms): from 49 s (1 face) to 3.8 min (14 faces) on 16 vCPUs, summing to 8.0 min.", "r²SCAN relaxation in a fixed cell (60 atoms, 3 k-points, cell with vacuum, 6 steps): 80 s on 4 vCPUs (Intel Xeon 6975P-C).", "r²SCAN relaxation in a fixed cell (90 atoms, 3 k-points, cell with vacuum, 5 steps): 70 s on 16 vCPUs (AMD EPYC).", "r²SCAN single point, 8 runs: from 14 s (10 atoms, 72 k-points) to 1.7 min (60 atoms, 6 k-points, cell with vacuum) on 4 vCPUs, summing to 4.7 min.", "r²SCAN single point, 18 runs: from 24 s (40 atoms, 15 k-points, cell with vacuum) to 5.8 min (100 atoms, 28 k-points, cell with vacuum) on 16 vCPUs (AMD EPYC), summing to 34 min.", "r²SCAN single point with band energies (90 atoms, 6 k-points, bands at 17 k-points, cell with vacuum): 3.2 min on 16 vCPUs (AMD EPYC).", "r²SCAN single point with band energies, 2 runs (10 atoms, bands at 1 k-point): 8 s (25 k-points) and 10 s (49 k-points) on 4 vCPUs (AMD EPYC).", "HSE06 single point with band energies (10 atoms, 49 k-points, bands at 1 k-point): 74 s on 16 vCPUs (Intel Xeon).", "HSE06 single point (60 atoms, 2 k-points, cell with vacuum): 18 min on 16 vCPUs (AMD EPYC).", "Together these used 18 vCPU-hours.", "These runs were for 8 cuts of its faces together."]}}